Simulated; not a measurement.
{"formula": "BaPd(IO3)4", "space_group": "P1", "property": "relaxed structure and ground state", "method": {"name": "BEEF-vdW", "program": "VASP 6.6.1", "in_general": "The crystal is relaxed with density functional theory in VASP, a plane-wave PAW code, using BEEF-vdW, a nonlocal van der Waals functional that was trained on molecules, solids and surfaces, with spin. DFT starts from a learned potential's guess (PET-MAD or PET-OMat) where that lies near the starting structure, and from the starting structure too where the guess goes far. A few collinear magnetic orders are tried wherever a moment survives, and the relaxation keeps the starting symmetry unless such an order lowers it. All this is at 0 K, for perfectly ordered crystals, without zero-point energy, spin–orbit coupling or a Hubbard U. VASP gives the energies, forces and stresses, and our own optimiser moves the atoms and the cell, with the stress corrected for the finite cutoff."}, "structure": {"cell": {"a": 6.04, "b": 7.608, "c": 8.356, "alpha": 105.5, "beta": 95.48, "gamma": 112.45}, "sites": [["Ba", "1a", -0.0073, -0.0002, 0.0049], ["Pd", "1a", 0.221, 1.0005, 0.4727], ["I", "1a", 0.3019, 0.7107, 0.697], ["I", "1a", 0.2935, 0.6367, 0.1785], ["I", "1a", 0.5971, 0.3461, 0.8475], ["I", "1a", 0.6796, 0.2969, 0.34], ["O", "1a", 0.0257, 0.3936, 0.087], ["O", "1a", 0.0892, 0.8014, 0.6019], ["O", "1a", 0.1025, 0.7797, 0.2412], ["O", "1a", 0.1843, 0.7233, 0.8911], ["O", "1a", 0.2948, 0.2284, 0.6929], ["O", "1a", 0.3424, 0.1979, 0.3404], ["O", "1a", 0.4089, 0.6288, 0.3835], ["O", "1a", 0.4658, 0.2944, 0.0275], ["O", "1a", 0.5845, 0.9433, 0.7725], ["O", "1a", 0.6292, 0.6036, 0.8931], ["O", "1a", 0.6992, 0.062, 0.2352], ["O", "1a", 0.8133, 0.3475, 0.5607]], "relaxed_in": "BEEF-vdW", "starting_structure": "a measured one from the Crystallography Open Database", "before_relaxation": {"space_group": "P1", "cell": {"a": 5.753, "b": 7.33, "c": 8.119, "alpha": 105.49, "beta": 94.39, "gamma": 112.42}, "sites": [["Ba", "1a", 0, 0, 0], ["Pd", "1a", 0.2128, 0.9973, 0.4757], ["I", "1a", 0.2985, 0.6913, 0.6889], ["I", "1a", 0.3077, 0.6441, 0.1756], ["I", "1a", 0.6072, 0.3428, 0.8489], ["I", "1a", 0.6821, 0.307, 0.3455], ["O", "1a", 0.0314, 0.3975, 0.0949], ["O", "1a", 0.0744, 0.7745, 0.5884], ["O", "1a", 0.1074, 0.7906, 0.2329], ["O", "1a", 0.1694, 0.6942, 0.8845], ["O", "1a", 0.2884, 0.212, 0.7066], ["O", "1a", 0.3424, 0.2166, 0.3568], ["O", "1a", 0.4244, 0.6466, 0.3865], ["O", "1a", 0.4844, 0.3097, 0.0453], ["O", "1a", 0.5784, 0.938, 0.7711], ["O", "1a", 0.6264, 0.6029, 0.8772], ["O", "1a", 0.6944, 0.0628, 0.227], ["O", "1a", 0.8134, 0.3406, 0.5641]]}}, "values": {"volume_Å3_per_atom": 18.52, "density_g_per_cm3": 4.7, "formation_energy_eV_per_atom": -0.693, "band_gap_eV": 1.89, "least_direct_gap_eV": 1.92, "magnetic_order": "none"}, "measured": ["Measured at an unlisted temperature: a = 5.753 Å, b = 7.330 Å, c = 8.119 Å, α = 105.49°, β = 94.39° and γ = 112.42° (Sun et al., Inorganic Chemistry, 2010; COD 4316840). The relaxed volume is 11.6% larger. In the measured cell, the relaxed fractional coordinates put every atom within 0.18 Å of its measured place."], "notes_on_the_results": {"notes": ["Relaxed BaPd(IO₃)₄: space group P1, 18 atoms in the primitive cell, 18.52 Å³ per atom, 4.70 g/cm³", "Neighbours: Ba has 9 O (8 at 2.77 to 3.08 and 1 at 3.51 Å) [1 more O at 3.75 Å]. Pd has 4 O (1 at 2.03, 1 at 2.04 and 2 at 2.05 Å) [PdO₄ square, angles 86 to 94°]. I1, I2, I3 and I4 have 3 O at 1.81 to 1.89 Å [IO₃ trigonal pyramid]. O1, O4, O8, O9, O10 and O11 have 1 I at 1.82 to 1.83 Å and 1 Ba at 2.77 to 2.83 Å. O2 has 1 I at 1.88 Å, 1 Pd at 2.05 Å (I–O–Pd 119°) and 1 Ba at 3.51 Å. O3 and O6 have 1 I at 1.88 to 1.89 Å, 1 Pd at 2.04 to 2.05 Å (I–O–Pd 116 to 119°) and 1 Ba at 2.96 to 3.08 Å. O5 has 1 I at 1.87 Å and 1 Pd at 2.03 Å (I–O–Pd 121°). O7 and O12 have 1 I at 1.81 to 1.82 Å.", "Formation energy: −0.693 eV per atom, from bcc Ba (space group Im-3m), fcc Pd (space group Fm-3m, ferromagnetic in BEEF-vdW, unlike the real metal), solid I₂ (space group Cmce) and O₂ molecules.", "Magnetism: no moments survive from a start with parallel spins.", "Band gap (BEEF-vdW): 1.89 eV, indirect, from the zone-boundary point k = (0, 0, 0.5) to the zone-boundary point k = (0.5, 0, −0.5). The least direct gap is 1.92 eV, at the zone-boundary point k = (0.5, 0, −0.5). Here k is in the reciprocal axes of the conventional cell."]}, "run_times": {"this_calculation": ["VASP, BEEF-vdW single point, 2 runs (18 atoms): 1.8 min (18 k-points, spin-polarised, light settings) and 4.5 min (60 k-points) on 32 vCPUs.", "The learned potential PET-OMat, finite-difference Hessian to precondition DFT's relaxation (18 atoms): 16 s on 4 vCPUs (AMD EPYC).", "VASP, BEEF-vdW relaxation (18 atoms, 18 k-points, 8 steps): 8.5 min on 32 vCPUs (Intel Xeon).", "VASP, BEEF-vdW single point with band energies (18 atoms, 36 k-points, bands at 232 k-points): 9.9 min on 32 vCPUs (Intel Xeon).", "Together these used 13 vCPU-hours."]}}